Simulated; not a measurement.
{"formula": "Cs3RbV2O7", "space_group": "C2/m", "property": "refractive index and optical absorption", "method": {"name": "r²SCAN by independent particles, moved to HSE06's gap, without excitons, local fields, phonons or spin–orbit coupling", "program": "dft", "known_error": "In our tests on 54 crystals with direct gaps over 1.2 eV, it missed the refractive index measured below the gap by 3% on average, while Abbe numbers were about a quarter too high, and absorption near the edge was often only half the measured."}, "notes": ["The onsets share the error of HSE06's gap. In our tests on 35 oxides of early transition metals to which it gave over 4 eV, HSE06's gap was always wider than the measured one, mostly an edge of absorption, by 1.0 eV on average.", "The remaining notes are on the crystal's structure and ground state.", "In a chromate or an alkali metal's vanadate, the gap in r²SCAN can be too wide, as four were by 15 to 23% in our tests."], "caution": "Some of these results are doubtful; see the notes after them.", "values": {"refractive_index_at_long_wavelengths": 1.78, "electronic_permittivity": 3.17, "refractive_index_at_589_nm": 1.81, "refractive_index_at_589_nm_by_polarisation": {"at 38° from c": 1.76, "along b": 1.84, "at 25° from a": 1.85}, "birefringence_at_long_wavelengths": 0.087, "birefringence_at_589_nm": 0.092, "abbe_number": 32, "onset_of_direct_absorption_at_1_per_μm_eV": 5.21, "onset_above_band_gap_eV": 0.03, "onset_of_direct_absorption_at_10_per_μm_eV": 5.29, "direct_absorption_at_589_nm_per_μm": 0, "efficiency_of_an_ideal_solar_cell_0.5_μm_thick_by_direct_absorption_percent": 0.0}, "structure": {"cell": {"a": 11.026, "b": 6.6, "c": 7.742, "beta": 103.63}, "sites": [["Cs", "2a", 0, 0, 0], ["Cs", "4i", 0.3249, 0, 0.2979], ["Rb", "2c", 0, 0, 0.5], ["V", "4i", 0.3734, 0, 0.7993], ["O", "2b", 0, 0.5, 0], ["O", "4i", 0.2319, 0, 0.8456], ["O", "8j", 0.1091, 0.2916, 0.3185]], "relaxed_in": "r²SCAN", "starting_structure": "a calculated one from the Open Quantum Materials Database"}, "ground_state": {"method": "r²SCAN", "program": "dft", "energy_above_hull_meV_per_atom": 0, "magnetic_order": "none"}, "notes_on_the_results": {"notes": ["Every transition is moved up by 1.22 eV, which makes the least direct gap 5.21 eV, as in HSE06. The band gap in HSE06 is 5.18 eV, and without phonons nothing is absorbed between the two.", "The transition across r²SCAN's least direct gap, at Γ, is weak: its Kane energy 2|p|²/m is 0.33 eV, as a mean over polarisations. The first transition at that point whose mean Kane energy is 1 eV or more lies 0.22 eV higher. But absorption is strong just above that gap, so the transition across the least direct gap doesn't describe the edge.", "Some polarisation reaches 1 per μm at 5.21 eV, and at 5.33 eV all of them do, a spread of 0.11 eV. The first polarisation lies at 26° from c and the last at 37° from a, 88° apart.", "Up to 12 eV, the mean ε₂, smoothed by 0.1 eV, has 6 peaks, of which the lowest in energy and the most prominent are 4.1 at 5.6 eV, 3.6 at 6.6 eV, 3.9 at 8.2 eV and 5.2 at 9.8 eV."]}, "run_times": {"this_property": ["HSE06 single point with band energies (13 atoms, 18 k-points, bands at 6 k-points): 18 s on 16 vCPUs (Intel Xeon).", "r²SCAN single point with independent-particle optics (13 atoms, 72 k-points, 36-point k-mesh for the optics, 115 bands, k·p interpolation between the k-points): 39 s on 4 vCPUs (AMD EPYC).", "r²SCAN single point with independent-particle optics (13 atoms, 72 k-points, 1 k-point for the optics, 38 empty bands): 14 s on 4 vCPUs (AMD EPYC).", "Together these used 8.3 vCPU-minutes."]}}